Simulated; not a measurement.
{"formula": "La2Rh3IrP4", "space_group": "P-4m2", "property": "relaxed structure and formation energy", "method": {"name": "r²SCAN", "program": "dft", "known_error": "On compounds other than oxides and halides in our tests, it missed measured formation enthalpies by 0.06 eV per atom and volumes by 1.6% on average. Its competing phases and elements may have used any of our builds. Put on one zero, their energies agreed within 0.13 meV per atom in nine of ten, but about one magnetic run in fifty ended in another state."}, "notes": ["A learned potential took the relaxation's first steps, and DFT finished it. No distortion of lower symmetry was looked for, except any that an order of spins or orbitals brings, so the crystal may be unstable against one.", "The values with spin–orbit coupling rest on a further run, with no atom moved. All the others leave it out.", "The hull is built from a list of measured and predicted phases of these elements, in the same method. Most of those were relaxed by a learned potential and then loosely by DFT, which in a few left the potential's cell as it was.", "In our tests the cohesive energies of 22 transition metals missed by 0.4 eV per atom on average, and a compound carries its elements' errors in proportion.", "The states at the Fermi level are averaged over about 0.1 eV.", "A label such as Rh1 counts that element's sites, in the structure's order.", "The formation energy is relative to double hcp La, fcc Rh, fcc Ir and black P (measured enthalpies usually start from red P or else from white P, which lies higher).", "Our list of phases has no other structure of this formula, so none was compared."], "structure": {"cell": {"a": 4.185, "c": 9.661}, "sites": [["La", "2g", 0, 0.5, 0.2586], ["Rh", "1a", 0, 0, 0], ["Rh", "2g", 0, 0.5, 0.6103], ["Ir", "1b", 0.5, 0.5, 0], ["P", "1c", 0.5, 0.5, 0.5], ["P", "1d", 0, 0, 0.5], ["P", "2g", 0, 0.5, 0.8627]], "relaxed_in": "r²SCAN", "before_relaxation": {"source": "a calculated one from the Alexandria database", "space_group": "P-4m2", "cell": {"a": 4.202, "c": 9.681}, "sites": [["La", "2g", 0, 0.5, 0.2586], ["Rh", "1a", 0, 0, 0], ["Rh", "2g", 0, 0.5, 0.6118], ["Ir", "1b", 0.5, 0.5, 0], ["P", "1c", 0.5, 0.5, 0.5], ["P", "1d", 0, 0, 0.5], ["P", "2g", 0, 0.5, 0.8621]]}}, "values": {"formation_energy_eV_per_atom": -1.198, "energy_above_hull_meV_per_atom": 25, "cohesive_energy_eV_per_atom": 5.68, "band_gap_eV": 0.0, "states_at_fermi_level_per_eV_per_atom": 0.49, "unenhanced_sommerfeld_coefficient_mJ_per_K2_per_mol_of_atoms": 1.15, "density_g_per_cm3": 8.86, "volume_Å3_per_atom": 16.92, "magnetic_order": "none", "formation_energy_with_spin_orbit_eV_per_atom": -1.195, "band_gap_with_spin_orbit_eV": 0.0, "states_at_fermi_level_with_spin_orbit_per_eV_per_atom": 0.48, "dimensions_of_bonding": 3, "is_polar": false, "nearest_neighbours_Å": {"Rh–P": 2.35, "Ir–P": 2.48, "La–P": 3.13}, "neighbours": {"La": "8 P (4 at 3.13 and 4 at 3.18 Å), 7 Rh (4 at 3.22, 2 at 3.26 and 1 at 3.40 Å) and 2 Ir at 3.26 Å [1 more P at 3.83 Å]", "Rh1": "4 P at 2.48 Å, 4 Ir at 2.96 Å and 4 La at 3.26 Å [RhP₄ tetrahedron, angles 107 to 115°]", "Rh2": "5 P (4 at 2.35 and 1 at 2.44 Å) and 5 La (4 at 3.22 and 1 at 3.40 Å) [distorted RhP₅ square pyramid]", "Ir": "4 P at 2.48 Å, 4 Rh at 2.96 Å and 4 La at 3.26 Å [IrP₄ tetrahedron, angles 107 to 115°]", "P1 and P2": "4 Rh at 2.35 Å and 4 La at 3.13 Å", "P3": "3 Rh (1 at 2.44 and 2 at 2.48 Å), 2 Ir at 2.48 Å and 4 La at 3.18 Å"}, "shortest_distances_of_other_pairs_Å": {"Rh–Rh": 3.65}, "lowest_mixture_of_other_formulas": [{"formula": "LaRhIrP2", "space_group": "P4/nmm", "share_of_atoms": 0.5, "formation_energy_eV_per_atom": -1.212, "structure_is_from": "OQMD"}, {"formula": "Rh2P", "space_group": "Fm-3m", "share_of_atoms": 0.3, "formation_energy_eV_per_atom": -0.844, "structure_is_from": "the Materials Project"}, {"formula": "LaP", "space_group": "Fm-3m", "share_of_atoms": 0.2, "formation_energy_eV_per_atom": -1.823, "structure_is_from": "the Materials Project"}], "energy_above_that_mixture_meV_per_atom": 25}, "notes_on_the_results": {"notes": ["Through its 8 P, La shares faces with 4 La and 5 Rh, edges with 4 La, 2 Rh and 2 Ir, and corners with 4 La, 8 Rh and 4 Ir. Through its 4 P, Rh1 shares edges with 4 La and 4 Ir, and corners with 8 La and 8 Rh (Rh–P–Rh 115 to 122°). Through its 5 P, Rh2 shares faces with 5 La, edges with 4 Rh, and corners with 4 La, 6 Rh (Rh–P–Rh 122 to 126°) and 2 Ir. Through its 4 P, Ir shares edges with 4 La and 4 Rh, and corners with 8 La, 4 Rh and 4 Ir (Ir–P–Ir 115°).", "No lower state came from starting with parallel or opposed spins."]}, "run_times": {"relaxation_and_ground_state": ["The learned potential PET-MAD, first guess at the structure, which DFT may not use (10 atoms): 13 s on 4 vCPUs (Intel Xeon).", "r²SCAN single point, 10 runs: from 11 s (10 atoms, 196 k-points, light settings) to 72 s (20 atoms, 100 k-points, spin-polarised, light settings) on 4 vCPUs (AMD EPYC), summing to 4.5 min.", "r²SCAN single point (20 atoms, 128 k-points, spin-polarised, light settings): 24 s on 16 vCPUs (AMD EPYC).", "r²SCAN relaxation (10 atoms, 256 k-points, 6 steps): 13 s on 16 vCPUs (AMD EPYC).", "r²SCAN single point with band energies (10 atoms, 256 k-points, bands at 144 k-points): 18 s on 16 vCPUs (AMD EPYC).", "r²SCAN single point with density of states (10 atoms, 147 k-points, 1,176-point k-mesh for the density of states): 24 s on 4 vCPUs (AMD EPYC).", "r²SCAN+SOC single point with density of states (10 atoms, 147 k-points, 1,176-point k-mesh for the density of states): 30 s on 16 vCPUs (AMD EPYC).", "Together these used 43 vCPU-minutes."]}}